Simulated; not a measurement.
{"series": "2 NH* → NH2* + N*, on the clean faces of conductors", "what_changes": "the face", "about": "These values are gathered from the members' own records, and the series may have further members that aren't given here. A pair of members is compared in the methods that have both. The methods disagree on it if two put it in opposite orders, each by more than any stated margin, and it's otherwise too close to tell if one is within that margin. Signs are counted likewise. A percentage is null where the mean size is within the margin. Agreement between methods doesn't show that they're right.", "quantities": [{"quantity": "the reaction's energy, in eV", "methods_and_checks": ["Plane-wave PAW DFT. rev-vdW-DF2 made the structures and vibrations, from starts that learned potentials proposed, and r²SCAN+rVV10, optB88-vdW and RPBE are single points on those structures. optB88-vdW is close kin to rev-vdW-DF2, so their agreement shows little, and RPBE has no dispersion, so it binds large fragments too weakly. A star marks what is adsorbed. Each fragment is alone in its cell on a clean face, where a film that grows is crowded and rough. Energies are electronic, with no zero-point energy unless they say so. Against 9 binding energies of H, O and small molecules on Ru, Rh and Ir, derived from measurements, the mean absolute error was 0.33 eV (29% of the mean size) in rev-vdW-DF2, 0.49 (43%) in r²SCAN+rVV10, 0.33 (29%) in optB88-vdW and 0.29 (25%) in RPBE. In rev-vdW-DF2, all of them were too strong. RPBE's error is mostly that of NH₃ and two alkanes, which it binds too weakly or not at all. In rev-vdW-DF2, 7 differences between them of over 0.2 eV (0.61 on average) were 25% off, and 100% had the right sign. So rev-vdW-DF2 missed our pass mark (0.2 eV and 25%, with differences under 50% off and 85% right in sign). Trends between faces are barely tested. No measured case had a halogen, a precursor or a large ligand, or was on Mo or a compound."], "members": [{"member": "Co(0001)", "rev-vdW-DF2": 0.54, "r²SCAN+rVV10": 0.69, "optB88-vdW": 0.52, "RPBE": 0.49}, {"member": "Cu(111)", "rev-vdW-DF2": 0.83, "r²SCAN+rVV10": 0.89, "optB88-vdW": 0.83, "RPBE": 0.74}, {"member": "HfN(100)", "rev-vdW-DF2": 0.31, "r²SCAN+rVV10": 0.36, "optB88-vdW": 0.39, "RPBE": 0.72}, {"member": "Ir(100)", "rev-vdW-DF2": 0.1, "r²SCAN+rVV10": 0.16, "optB88-vdW": 0.06, "RPBE": -0.04}, {"member": "Ir(111)", "rev-vdW-DF2": 0.42, "r²SCAN+rVV10": 0.39, "optB88-vdW": 0.43, "RPBE": 0.38}, {"member": "Ir(211)", "rev-vdW-DF2": -0.25, "r²SCAN+rVV10": -0.31, "optB88-vdW": -0.26, "RPBE": -0.27}, {"member": "Mo(110)", "rev-vdW-DF2": 0.72, "r²SCAN+rVV10": 0.78, "optB88-vdW": 0.7, "RPBE": 0.61}, {"member": "Mo(111)", "rev-vdW-DF2": -0.09, "r²SCAN+rVV10": -0.13, "optB88-vdW": -0.15, "RPBE": -0.37}, {"member": "Mo(321)", "rev-vdW-DF2": 0.14, "r²SCAN+rVV10": 0.17, "optB88-vdW": 0.11, "RPBE": -0.01}, {"member": "Ni(111)", "rev-vdW-DF2": 0.67, "r²SCAN+rVV10": 0.68, "optB88-vdW": 0.64, "RPBE": 0.58}, {"member": "Pt(111)", "rev-vdW-DF2": 0.45, "r²SCAN+rVV10": 0.52, "optB88-vdW": 0.43, "RPBE": 0.34}, {"member": "Rh(100)", "rev-vdW-DF2": 0.37, "r²SCAN+rVV10": 0.44, "optB88-vdW": 0.32, "RPBE": 0.21}, {"member": "Rh(111)", "rev-vdW-DF2": 0.36, "r²SCAN+rVV10": 0.33, "optB88-vdW": 0.36, "RPBE": 0.32}, {"member": "Rh(211)", "rev-vdW-DF2": -0.32, "r²SCAN+rVV10": -0.36, "optB88-vdW": -0.34, "RPBE": -0.45}, {"member": "Ru(0001)", "rev-vdW-DF2": 0.5, "r²SCAN+rVV10": 0.52, "optB88-vdW": 0.49, "RPBE": 0.4}, {"member": "Ru(10-11)", "rev-vdW-DF2": 0.61, "r²SCAN+rVV10": 0.65, "optB88-vdW": 0.56, "RPBE": 0.45}, {"member": "Ru(10-15)", "rev-vdW-DF2": -0.18, "r²SCAN+rVV10": -0.25, "optB88-vdW": -0.28, "RPBE": -0.34}, {"member": "TiN(100)", "rev-vdW-DF2": 0.26, "r²SCAN+rVV10": 0.46, "optB88-vdW": 0.47, "RPBE": 0.64}, {"member": "W(110)", "rev-vdW-DF2": 0.76, "r²SCAN+rVV10": 0.83, "optB88-vdW": 0.72, "RPBE": 0.65}, {"member": "β-Mo₂N(001)", "rev-vdW-DF2": 0.21, "r²SCAN+rVV10": 0.1, "optB88-vdW": 0.2, "RPBE": 0.1}, {"member": "ε-TaN(10-11)", "rev-vdW-DF2": 0.6, "r²SCAN+rVV10": 0.63, "optB88-vdW": 0.58, "RPBE": 0.54}]}, {"quantity": "the barrier, as the rise from the reactants to the highest of them, the top and the products, in eV"}]}